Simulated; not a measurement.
{"formula": "V4ZnC2As", "space_group": "P-6m2", "property": "optical response and colour of a metal", "method": {"name": "r²SCAN", "program": "dft", "known_error": "In our tests on 21 metals, its reflectance near 633 nm missed the measured one by 4 percentage points in the median, but by 19 to 28 in copper, TiN and AuAl₂, and in an earlier test by 38 in VN."}, "notes": ["The spectrum is that of independent particles, without local fields or spin–orbit coupling. The free electrons' damping isn't calculated, but taken as 0.1 eV. The transitions between bands are smeared by 0.1 eV, and their lifetimes, which would smooth peaks and dips, are left out.", "A reflectance is a flat surface's at normal incidence, and the colour is that of its mirror reflection in daylight. They and ε are means over polarisations. The film is free-standing and has that mean ε, and the sunlight is AM1.5G. The sphere is far smaller than the wavelength, and a value for a range is a mean over photon energy.", "The lowest plasmon is taken as the first energy at which ε₁ rises through zero with an ε₂ under 2, or under 5 if that zero is sharp. The strongest peak of energy loss can lie far higher. Over 8 eV ε₁ often grazes zero, so the plasmon can be many eV wide, and another zero could have counted. Its energy hasn't been tested against measurement."], "structure": {"cell": {"a": 3.013, "c": 12.049}, "sites": [["V", "2g", 0, 0, 0.3509], ["V", "2h", "1/3", "2/3", 0.1752], ["Zn", "1a", 0, 0, 0], ["C", "2i", "2/3", "1/3", 0.2587], ["As", "1d", "1/3", "2/3", 0.5]], "relaxed_in": "r²SCAN", "starting_structure": "a calculated one from the Open Quantum Materials Database"}, "values": {"unscreened_plasma_energy_of_free_electrons_eV": 2.54, "least_unscreened_plasma_energy_over_polarisations_eV": 2.43, "polarisation_of_plasmon_and_onset": "along c", "lowest_plasmon_eV": 18.66, "interband_onset_eV": null, "reflectance_percent": {"450 nm": 53, "550 nm": 55, "633 nm": 55, "650 nm": 56}, "permittivity_at_633_nm": {"ε1": -0.46, "ε2": 20}, "interband_ε2": {"0.5 eV": 76, "0.75 eV": 51, "1 eV": 35, "1.25 eV": 33, "1.5 eV": 35, "2 eV": 20, "3 eV": 9.8, "5 eV": 14}, "plasmonic_quality_−ε1/ε2_at_633_nm": 0.02, "colour_CIELAB": {"L*": 79, "a*": -1, "b*": 2, "C*": 2}, "sunlight_absorbed_by_an_opaque_piece_percent": 43, "daylight_through_a_10_nm_film_percent": 22, "width_of_hyperbolic_range_eV": 0.0, "absorption_of_a_small_sphere_in_water_um2_per_um3": {"400 to 700 nm": 16, "700 to 1350 nm": 4.2}, "mean_interband_ε2_from_800_to_2500_nm": 43}, "ground_state": {"method": "r²SCAN", "program": "dft", "energy_above_hull_meV_per_atom": 54, "magnetic_order": "none"}, "notes_on_the_results": {"notes": ["The free electrons' plasma energy is 2.54 eV (2.4 across c and 2.7 along c). The plasmon is given for light polarised along c, where the crystal conducts best. That polarisation's ε₁ first rises through zero at 0.24 eV, but with an ε₂ of 135 that is too damped to count as a plasmon. The lowest zero that is sharp, or has little loss, is the plasmon at 18.66 eV.", "Up to 8 eV, the mean ε₂ of the transitions between bands has a local peak of 16 at 5.6 eV. For light polarised along c, the ε₂ of the transitions between bands is already over 1 at 0.3 eV, the lowest energy that is looked at, so no onset is given. A clear window, in which it stays under 1 just above the plasmon, is looked for only where the plasmon lies under 5 eV.", "At 633 nm, by axis, ε is 5.6 + 19i across c and −12 + 24i along c. Depending on the polarisation, it reflects 49% across c and 68% along c, a contrast of 19 points.", "Between 0.5 and 5 eV, a small sphere of it in water absorbs with its most prominent peak at 3.00 eV, where its cross-section for each volume is 29 μm² per μm³ and ε is −3.3 + 8.4i for the polarisation that absorbs most. The sphere's plasmon needs ε₁ near −3.5 and a small ε₂.", "From 1.69 eV to 2.70 eV, ε₁ is negative for one polarisation and positive for another, and that is the widest of several such stretches. But to count as hyperbolic it has to be larger in size than ε₂ in both, and no such range is 0.05 eV wide. Within that stretch it comes nearest at 2.04 eV, where ε is 6.7 + 19i across c and −8.7 + 20i along c."]}, "run_times": {"this_property": ["r²SCAN single point with independent-particle optics (8 atoms, 784 k-points, 98 bands, k·p interpolation between the k-points): 79 s on 4 vCPUs (AMD EPYC)."]}}